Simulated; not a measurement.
{"formula": "Sr3Sb2", "space_group": "P-3m1", "property": "relaxed structure and formation energy", "method": {"name": "r²SCAN+rVV10", "program": "dft"}, "notes": ["The values with spin–orbit coupling rest on a further run, with no atom moved. All the others leave it out.", "The hull is built from a list of measured and predicted phases of these elements, in the same method. Most of those were relaxed by a learned potential and then loosely by DFT, which in a few left the potential's cell as it was.", "A label such as Sr1 counts that element's sites, in the structure's order.", "The formation energy is relative to fcc Sr (ferromagnetic in r²SCAN+rVV10, unlike the real metal; the moments lower that metal by about 8 meV per Sr atom) and rhombohedral Sb.", "Without spin–orbit coupling, a narrow gap in r²SCAN+rVV10 of a compound of Sb, Te, Hg or Tl can be too wide as well as too narrow."], "structure": {"cell": {"a": 5.556, "c": 7.133}, "sites": [["Sr", "1a", 0, 0, 0], ["Sr", "2d", "1/3", "2/3", 0.3134], ["Sb", "2d", "1/3", "2/3", 0.7862]], "relaxed_in": "r²SCAN+rVV10", "before_relaxation": {"source": "a calculated one from the Alexandria database", "space_group": "C2/m", "cell": {"a": 18.865, "b": 5.296, "c": 12.345, "beta": 96.02}, "sites": [["Sr", "2a", 0, 0, 0], ["Sr", "4i", 0.0201, 0, 0.6607], ["Sr", "4i", 0.3037, 0, 0.3622], ["Sr", "4i", 0.3282, 0, 0.0184], ["Sr", "4i", 0.3628, 0, 0.6987], ["Sb", "4i", 0.144, 0, 0.4885], ["Sb", "4i", 0.1785, 0, 0.1412], ["Sb", "4i", 0.4671, 0, 0.1881]]}}, "values": {"formation_energy_eV_per_atom": -1.231, "energy_above_hull_meV_per_atom": 26, "cohesive_energy_eV_per_atom": 3.52, "band_gap_eV": 0.73, "gap_is_direct": false, "least_direct_gap_eV": 1.22, "density_g_per_cm3": 4.41, "volume_Å3_per_atom": 38.13, "magnetic_order": "none", "formation_energy_with_spin_orbit_eV_per_atom": -1.231, "band_gap_with_spin_orbit_eV": 0.7, "least_direct_gap_with_spin_orbit_eV": 1.19, "dimensions_of_bonding": 3, "is_polar": false, "nearest_neighbours_Å": {"Sr–Sb": 3.29}, "neighbours": {"Sr1": "6 Sb at 3.55 Å and 6 Sr at 3.91 Å", "Sr2": "5 Sb (3 at 3.29, 1 at 3.37 and 1 at 3.76 Å) and 6 Sr (3 at 3.91 and 3 at 4.17 Å)", "Sb": "8 Sr at 3.29 to 3.76 Å [cube]"}, "lowest_mixture_of_other_formulas": [{"formula": "Sr5Sb3", "space_group": "P6_3/mcm", "share_of_atoms": 0.533, "formation_energy_eV_per_atom": -1.224, "structure_is_from": "the Materials Project"}, {"formula": "Sr4Sb3", "space_group": "Pbam", "share_of_atoms": 0.467, "formation_energy_eV_per_atom": -1.261, "structure_is_from": "OQMD"}], "energy_above_that_mixture_meV_per_atom": 10}, "notes_on_the_results": {"notes": ["DFT reaches this structure both by itself and after a learned potential has taken the relaxation's first steps. No distortion of lower symmetry was looked for, except any that an order of spins or orbitals brings, so the crystal may be unstable against one.", "The crystal's relaxation began in space group C2/m with 15 atoms in the primitive cell, and ended within 0.03 Å of the higher symmetry of space group P-3m1.", "The crystal lies 26 meV per atom above another structure of this formula, one built by analogy with a form of Ca₂CdSb₂, in space group Pnma. That structure has a formation energy of −1.257 eV per atom and 37.4 Å³ per atom, and is listed with 20 atoms in its primitive cell. On its own mesh of k-points, that structure's gap is 1.1 eV in r²SCAN+rVV10.", "The relaxed crystal is itself among the listed phases, one built by analogy with a form of Mg₃Sb₂.", "No moments survive from a start with parallel spins.", "The band gap is indirect, from Γ to K. The least direct gap lies at Γ."], "on_the_method": {"known_error": "On compounds with a large volume per atom in our tests, it missed measured formation enthalpies by 0.06 eV per atom and volumes by 1.7% on average. Its competing phases and elements may have used any of our builds. Put on one zero, their energies agreed within 0.13 meV per atom in nine of ten, but about one magnetic run in fifty ended in another state."}}, "run_times": {"relaxation_and_ground_state": ["The learned potential PET-MAD, first guess at the structure, which DFT may not use (15 atoms): 13 s on 4 vCPUs (AMD EPYC).", "r²SCAN+rVV10 single point, 3 runs: from 5 s (5 atoms, 100 k-points) to 21 s (15 atoms, 16 k-points, spin-polarised) on 4 vCPUs (AMD EPYC), summing to 32 s.", "r²SCAN+rVV10 single point (15 atoms, 25 k-points, spin-polarised): 7 s on 16 vCPUs (AMD EPYC).", "r²SCAN+rVV10 relaxation, 6 runs: from 5 s (5 atoms, 288 k-points, 2 steps) to 19 s (15 atoms, 40 k-points, 4 steps) on 16 vCPUs, summing to 61 s.", "r²SCAN+rVV10 relaxation (5 atoms, 108 k-points, 2 steps): 5 s on 4 vCPUs (AMD EPYC).", "r²SCAN+rVV10 single point with band energies, 2 runs (5 atoms, 144 k-points): 5 s (bands at 16 k-points) and 10 s (bands at 105 k-points) on 4 vCPUs (AMD EPYC).", "r²SCAN+rVV10+SOC single point with band energies (5 atoms, 100 k-points, bands at 9 k-points): 7 s on 16 vCPUs (AMD EPYC).", "Together these used 24 vCPU-minutes."]}}